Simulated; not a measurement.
{"formula": "MgMn2(BO3)2", "space_group": "R3", "property": "magnetic ordering temperature, exchange couplings and magnons", "method": {"name": "r²SCAN+U (U = 1.7 eV on Mn) fit to collinear orders' energies, with a classical Monte Carlo", "program": "The DFT code and UppASD 6.0.2", "known_error": "On oxides and fluorides with a U it was mostly too low, and came within a quarter of the measured ordering temperature for 7 of 9 in our first test but only 1 of 11 in a second, where it gave 0.1 to 2 times the measured one, and it was far too high for a ferromagnetic iodide."}, "notes": ["The couplings are from the energies of collinear orders, with the relaxed crystal held. 17 runs were made, in cells of up to 22 atoms. The k-meshes have 40 to 80 points.", "The Curie–Weiss temperature is much rougher than an ordering temperature, and can have the wrong sign where couplings compete.", "A coupling's neighbours are the number of such pairs that an atom of its first site has, on average.", "With the same couplings, quantum spins S would have mean-field and Curie–Weiss temperatures (S + 1)/S times as large as these classical ones.", "With a U the couplings and magnons may still be too strong. Classical spins order too low, which can hide that in the temperature.", "An element's sites are numbered as they come in the structure.", "The remaining notes are on the crystal's structure and ground state.", "In our tests on oxides of divalent Mn or Ni, the gap in r²SCAN with a U was mostly too narrow, by up to 1.8 eV.", "r²SCAN+U can choose the wrong magnetic order, or give one to a crystal that really has none."], "caution": "The crystal's structure or ground state is in some doubt; see the notes after the results.", "values": {"curie_temperature_K": 33, "mean_field_temperature_K": 56, "curie_weiss_temperature_K": -80, "model_keeps_the_order": true, "magnon_bandwidth_meV": 5.8, "mean_spins_with_what_they_induce_μB": {"Mn2": 5.0, "Mn1": 5.0}, "chief_couplings": [{"pair": "Mn2–Mn1", "distance_Å": 3.05, "neighbours": 1, "spins": "opposed", "J_meV": -4.03}, {"pair": "Mn2–Mn1", "distance_Å": 3.67, "neighbours": 3, "spins": "opposed", "J_meV": -4.06}, {"pair": "Mn2–Mn1", "distance_Å": 5.73, "neighbours": 3, "spins": "opposed", "J_meV": -0.08}, {"pair": "Mn2–Mn1", "distance_Å": 6.08, "neighbours": 3, "spins": "opposed", "J_meV": -0.35}, {"pair": "Mn2–Mn2", "distance_Å": 4.85, "neighbours": 6, "spins": "parallel", "J_meV": -0.41}, {"pair": "Mn2–Mn2", "distance_Å": 6.09, "neighbours": 6, "spins": "parallel", "J_meV": -0.03}, {"pair": "Mn1–Mn1", "distance_Å": 4.85, "neighbours": 6, "spins": "parallel", "J_meV": -0.36}, {"pair": "Mn1–Mn1", "distance_Å": 6.09, "neighbours": 6, "spins": "parallel", "J_meV": -0.22}]}, "structure": {"cell": {"a": 4.849, "c": 16.235}, "sites": [["Mg", "3a", 0, 0, 0], ["Mn", "3a", 0, 0, 0.1891], ["Mn", "3a", 0, 0, 0.3767], ["B", "3a", 0, 0, 0.6059], ["B", "3a", 0, 0, 0.766], ["O", "9b", 0.0288, 0.6236, 0.4301], ["O", "9b", 0.0553, 0.373, 0.2746]], "relaxed_in": "r²SCAN+U (U = 1.7 eV on Mn)", "starting_structure": "a calculated one from the Materials Project"}, "ground_state": {"method": "r²SCAN+U", "program": "dft", "energy_above_hull_meV_per_atom": 37, "magnetic_order": "ferrimagnetic"}, "notes_on_the_results": {"notes": ["They are fitted to E = −Σ J e·e over pairs of unit vectors, so a positive J favours parallel spins. There are 8 couplings, out to 6.1 Å, which take in those of longer bonds. The fit has no separate term for one bond within that reach, at 5.73 Å, so its coupling is either missing or taken in by others. The fit misses the energies by 0.00 meV per spin, where those energies span 17 meV per spin.", "All of one atom's couplings add up to: Mn2 +14.8, Mn1 +14.0 meV. In such a sum each counts as positive where it favours this order. In the model, parallel spins lie 17 meV per spin above this order, with the structure held.", "In the model this order is stable against every small turn, so no spiral, canting or other order lies lower.", "The magnons are from linear spin-wave theory without anisotropy, and long waves travel at 2.2 km/s in the fastest direction and 1.5 in the slowest.", "The remaining notes are on the crystal's structure and ground state.", "The crystal's relaxation moved far from the starting structure.", "The crystal's relaxation began in space group P1 with 11 atoms in the primitive cell, and ended within 0.03 Å of the higher symmetry of space group R3."]}, "run_times": {"this_property": ["r²SCAN+U single point, 2 runs (11 atoms, 80 k-points, spin-polarised): 26 to 40 s each on 4 vCPUs (Intel Xeon).", "r²SCAN+U single point, 15 runs (22 atoms, spin-polarised): from 6 s (48 k-points) to 19 s (40 k-points) on 16 vCPUs, summing to 2.7 min.", "UppASD, classical Heisenberg Monte Carlo temperature scan with the model's ground state and spin waves (2 spins and 22 couplings per cell, supercells of some thousands of spins): 23 s on 16 vCPUs (AMD EPYC).", "Together these used 54 vCPU-minutes."]}}